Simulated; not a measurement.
{"formula": "Pd2V2O7", "space_group": "C2/c", "property": "band gap", "method": {"name": "HSE06, without phonons or spin–orbit coupling, but for the values that name the coupling", "program": "dft", "known_error": "We have no test on such crystals, and in our tests on nine compounds of Pd, Pt or Ir without moments, none an oxide, fluoride or chloride, HSE06 missed the measured gap by 0.3 eV on average, either way."}, "notes": ["If this gap lies between the filled and the empty d levels of Pd, excitations within that shell can absorb light far below it.", "HSE06's band edges were sought on its k-mesh, at points where the ground state's bands lie at or near their edges, and where its own levels pointed to a narrower gap. So a place that symmetry doesn't fix is usually taken from those bands, and is only rough.", "Coordinates of k are in the reciprocal axes of the conventional cell."], "values": {"band_gap_eV": 2.65, "gap_type": "indirect", "valence_top_at": "near k = (0, 0.59, 0)", "conduction_bottom_at": "Γ", "least_direct_gap_eV": 2.7, "least_direct_gap_at": "Γ", "band_gap_with_spin_orbit_eV": 2.64}, "structure": {"cell": {"a": 8.408, "b": 8.112, "c": 10.348, "beta": 97.89}, "sites": [["Pd", "8f", 0.2102, 0.0666, 0.4925], ["V", "8f", 0.1924, 0.2718, 0.7811], ["O", "4e", 0, 0.6335, 0.25], ["O", "8f", 0.1693, 0.0888, 0.8487], ["O", "8f", 0.1855, 0.1063, 0.1206], ["O", "8f", 0.2362, 0.2572, 0.3712]], "relaxed_in": "r²SCAN", "starting_structure": "a calculated one from the Alexandria database"}, "ground_state": {"method": "r²SCAN", "program": "dft", "energy_above_hull_meV_per_atom": 51, "band_gap_eV": 1.23, "magnetic_order": "none"}, "notes_on_the_results": {"notes": ["The gap with spin–orbit coupling is HSE06's, less the 0.01 eV that the coupling takes from the gap in r²SCAN on this structure."]}, "run_times": {"this_property": ["HSE06 single point with band energies (22 atoms, 48 k-points, bands at 4 k-points): 40 s on 16 vCPUs (AMD EPYC).", "r²SCAN+SOC single point with band energies (22 atoms, 30 k-points, with a search for the band edges over many further k-points): 34 s on 16 vCPUs (AMD EPYC).", "Together these used 20 vCPU-minutes.", "Of these, the runs added for a study of the band edges with spin–orbit coupling (methods run: r²SCAN+SOC) used 9.1 vCPU-minutes.", "A calculation may also rest on runs that weren't added for it."]}}